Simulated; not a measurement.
{"molecule": "ZrF4(thf)", "what": "How tetrafluoro(tetrahydrofuran)zirconium ionises, takes up an electron and breaks into ions, in the gas", "formula": "C4H8F4OZr", "ligands": {"thf": "tetrahydrofuran"}, "about": "Each species is calculated as one molecule in vacuum, in its lowest form found. Molecules are chosen to fill series, and some have never been made.", "series": ["The ions of MF4(thf), in the gas", "The ions of ZrF4L (L neutral), in the gas", "Ions by the loss of F from MF4(thf), in the gas", "Ions by the loss of F from ZrF4L (L neutral), in the gas", "Ions by the loss of thf from MF4(thf), in the gas", "Ions by the loss of L from ZrF4L (L neutral), in the gas"], "method": {"program": "PySCF 2.15.1, with density fitting. Our own code converges most of its orbitals, by direct minimisation, moves the atoms, and does some of its sums in a faster order.", "structures": "Relaxed in ωB97X-D3(BJ) and def2-TZVP (def2-SVP on C and H past 12 atoms), with core potentials beyond Kr, and with diffuse s and p functions for an anion. Differences of its forces gave the harmonic vibrations. Hirshfeld's charges and spins rest on spherical, spin-restricted Hartree–Fock atoms in their ground configurations, with fractional fillings.", "search": "A neutral's shapes, conformers and spins were searched with the learned potential OrbMol-v2, and then with DFT. Each ion was relaxed in its likely spins, first in def2-SVP, from the neutral's structure, from forms that the potential proposed and, with up to 8 atoms, from stretched and bent ones. It's the lowest form that any start reached, even if its bonds changed. Other isomers weren't searched for, and may lie lower. For ZrF4(thf)⁻ and ZrF3(thf)⁻, a low form with other bonds that the search had passed over was then tried in ωB97M-V. Whatever its spin, such a further form is given only if, with the shared terms, it's over 0.05 eV below the first in ωB97M-V, and below it in another functional too.", "energies": "Differences of single points on those structures, with all electrons and scalar relativity (X2C), in x2c-TZVPPall with diffuse s, p and d functions (on H, x2c-TZVPall with a diffuse s). Each electronic state is the lowest found in ωB97X-D3(BJ), and the other methods start from it. Open shells are unrestricted, and so is a singlet where that was found to lower it. The main method is ωB97M-V, whose VV10 term is added after convergence, and B2GP-PLYP is a double hybrid. Each species has the spin that is lowest in ωB97M-V, unless all three other functionals put another lower. PBE0, and r²SCAN more so, tend to spread a hole or an extra electron too widely, which makes such ions too stable. An anion counts only if it holds its electron, in ωB97M-V and at its own structure, since the energy of one that doesn't depends on the basis.", "shared_terms": "Every method's value includes the same spin–orbit shift, from two-component X2C with Boettger's screening, in a split-valence basis, with 30% exact and 70% non-collinear Slater exchange, whose spin part is scaled where a transition metal's spin would otherwise change. In tests that scaling itself lowered a state by up to 0.14 eV (2% of an ionisation energy), and which states had it isn't recorded. The shift can also miss much of a degenerate level's lowering, which matters most in small radicals of heavy metals. Adiabatic values and thresholds are for 0 K, with the same unscaled zero-point energies. Vertical ones have none. An affinity is positive where the anion lies below the neutral.", "neutrals_whose_search_was_refined_in_PBE0-D3(BJ)_in_dft": ["ZrF4(thf)", "ZrF4", "THF"]}, "checks_against_measurements": ["On 24 measured vertical ionisation energies of transition metals' compounds (d⁰ and d¹⁰ halides and oxides, metallocenes and two carbonyls), ωB97M-V is off by a mean of 0.22 eV (2.3%), which passes the limit of 5% that was set beforehand, as do its trends. It had no case like this one, so this counts as unchecked.", "On 23 measured adiabatic ionisation energies of transition metals' compounds (small oxides, carbonyls, Cp compounds and three monofluorides), ωB97M-V is off by a mean of 0.22 eV (2.9%), which passes the limit of 5% that was set beforehand, as do its trends. It had no case like this one, so this counts as unchecked.", "On 36 measured adiabatic electron affinities of transition metals' compounds (mostly oxides and carbonyls, with only two halides), ωB97M-V is off by a mean of 0.20 eV (9.8%), which passes the limit of 12% that was set beforehand, as do its trends. It had no case like this one, so this counts as unchecked.", "On 14 measured vertical detachment energies (two thirds of them of metal halides' closed-shell anions), ωB97M-V is off by a mean of 0.13 eV (2.7%), but that is too few to judge. It gave no value for 1 more. Its mean signed error is -2.0%, and its largest is 0.22 eV. Its differences between related molecules are 17% off, and 5 of the 5 that are clearly not zero have the right sign. The other methods' mean errors are PBE0-D3(BJ) 11.1% on 14, r²SCAN-D4 15.0% on 14, B2GP-PLYP-D3(BJ) 5.4% on 14, CCSD(T) 1.2% on 14.", "On 16 measured thresholds of dissociative ionisation (of halomethanes, three hydrides and three carbonyls), ωB97M-V is off by a mean of 0.25 eV (2.1%), which passes the limit of 3% that was set beforehand, as do its trends. It had no case like this one, so this counts as unchecked.", "Vertical affinities and the other thresholds have no check of their own."], "check_of_the_search": "120 of these molecules, of up to 25 atoms, were drawn at random and calculated again from other starts, with twice the search. Of 63 main-group ones, 59 kept their ionisation energies and adiabatic affinity within 0.05 eV (about 0.5% of an ionisation energy), and in 1 a value changed by over 0.2 eV or only one search found the ion. Of 57 with a transition metal, 54 kept their ionisation energies and adiabatic affinity within 0.05 eV (about 0.5% of an ionisation energy), and in none a value changed by over 0.2 eV or only one search found the ion.", "check_in_a_second_code": "Psi4 1.11 repeated ωB97M-V's single points for 56 small molecules drawn at random, from its own first guess and with no search for the electronic state. Of 99 adiabatic ionisation energies and affinities, 88 agree within 0.02 eV (about 0.2% of an ionisation energy, or 1% of an affinity), and 9 differ by over 0.1 eV. In 8 of those Psi4's total energies are the higher, as they would be if it stopped in a higher state. The median difference is 0.3 meV. ", "ionisation": {"vertical_ionisation_energy": {"eV": {"ωB97M-V": 11.1, "PBE0-D3(BJ)": 10.88, "r²SCAN-D4": 10.58, "B2GP-PLYP-D3(BJ)": 11.23}, "agreement": "They agree on its sign, and span 0.65 eV (6% of ωB97M-V's).", "of_which_eV": {"spin–orbit": 0.0}}, "adiabatic_ionisation_energy": {"the_ion_is": "loosely held pieces", "eV": {"ωB97M-V": 9.95, "PBE0-D3(BJ)": 9.69, "r²SCAN-D4": 9.61, "B2GP-PLYP-D3(BJ)": 10.11}, "agreement": "They agree on its sign, and span 0.50 eV (5% of ωB97M-V's).", "of_which_eV": {"zero-point": -0.13, "spin–orbit": 0.0}}, "the_ion's_relaxation_from_the_neutral's_structure_in_ωB97M-V_eV": -1.02, "the_orbital_that_is_emptied_in_ωB97M-V": {"percent_on": {"O 2p": 60, "H 1s": 22, "C 2p": 14}, "rms_radius_Å": 1.5, "without_that_electron_it_is_a": "doublet"}, "notes": ["ZrF4(thf)⁺ has 1 stretched or broken Zr–O bond (4.23 Å). Without the long bond, its pieces are ZrF4 (Hirshfeld charge +0.07) and C4H8O (Hirshfeld charge +0.93).", "A spectrum is unlikely to show the adiabatic value, since that form is so unlike the neutral, and a barrier may lie between them."]}, "attachment": {"adiabatic_electron_affinity": {"eV": {"ωB97M-V": -0.14, "r²SCAN-D4": -0.11, "B2GP-PLYP-D3(BJ)": -0.21}, "of_which_eV": {"zero-point": 0.05, "spin–orbit": 0.0}}, "anion's_vertical_detachment_energy": {"eV": {"ωB97M-V": 1.0, "PBE0-D3(BJ)": 1.07, "r²SCAN-D4": 1.03, "B2GP-PLYP-D3(BJ)": 0.97}, "agreement": "They agree on its sign, and span 0.10 eV (10% of ωB97M-V's).", "of_which_eV": {"spin–orbit": 0.0}}, "the_extra_electron's_orbital_in_the_relaxed_anion_in_ωB97M-V": {"percent_on": {"Zr 4d": 61, "Zr 5s": 25, "F 2p": 6, "beyond the free atoms' filled and partly filled shells": 6}, "rms_radius_Å": 1.8, "without_that_electron_it_is_a": "singlet"}, "notes": ["At the neutral's structure, ZrF4(thf)⁻ isn't bound in these calculations, so no vertical affinity is given.", "In ωB97M-V the anion lies above the neutral and a free electron, so it's at best metastable.", "With its dipole of 6.6 D in ωB97M-V, the neutral probably does hold an electron at its own structure, in a diffuse orbital, by up to a few tenths of an eV."]}, "breaking": {"a_threshold_is": "The least energy that an electron has to bring, for two parts at rest in their lowest forms. An ion can appear later than that, since no barrier or rate of breaking is calculated, and attachment happens only at the molecule's resonances, which aren't calculated either. A negative threshold means that the step gives out energy. To break a bond into neutrals or an ion pair, an electron usually has to excite the molecule first, which can take several eV more than the energy given. Only the breaks that are listed were calculated, and another, such as one within a ligand or the loss of H2 or HX, may need less.", "breaks": [{"parts": [{"species": "ZrF3(thf)", "name": "trifluoro(tetrahydrofuran)zirconium", "spins": {"ZrF3(thf)": "doublet", "ZrF3(thf)⁺": "singlet", "ZrF3(thf)⁻": "singlet"}, "in_ωB97M-V_eV": {"adiabatic ionisation energy": 5.49, "adiabatic electron affinity": 0.38}}, {"species": "F", "name": "fluorine atom", "spins": {"F": "doublet", "F⁺": "triplet", "F⁻": "singlet"}, "in_ωB97M-V_eV": {"adiabatic ionisation energy": 17.43, "adiabatic electron affinity": 3.34}}], "thresholds": [{"bond dissociation energy at 0 K": "ZrF4(thf) → ZrF3(thf) + F", "eV": {"ωB97M-V": 6.77, "PBE0-D3(BJ)": 6.61, "r²SCAN-D4": 6.75, "B2GP-PLYP-D3(BJ)": 6.78}, "agreement": "They agree on its sign, and span 0.17 eV (3% of ωB97M-V's).", "of_which_eV": {"zero-point": -0.08, "spin–orbit": 0.0}}, {"dissociative ionisation": "e⁻ + ZrF4(thf) → ZrF3(thf)⁺ + F + 2 e⁻", "eV": {"ωB97M-V": 12.26, "PBE0-D3(BJ)": 12.08, "r²SCAN-D4": 12.23, "B2GP-PLYP-D3(BJ)": 12.22}, "agreement": "They agree on its sign, and span 0.18 eV (1% of ωB97M-V's).", "of_which_eV": {"zero-point": -0.06, "spin–orbit": 0.0}, "dissociation_energy_of_ZrF4(thf)⁺_into_these_in_ωB97M-V_eV": 2.31}, {"dissociative ionisation": "e⁻ + ZrF4(thf) → ZrF3(thf) + F⁺ + 2 e⁻", "eV": {"ωB97M-V": 24.2, "PBE0-D3(BJ)": 24.04, "r²SCAN-D4": 24.27, "B2GP-PLYP-D3(BJ)": 24.14}, "agreement": "They agree on its sign, and span 0.23 eV (1% of ωB97M-V's).", "of_which_eV": {"zero-point": -0.08, "spin–orbit": 0.0}, "dissociation_energy_of_ZrF4(thf)⁺_into_these_in_ωB97M-V_eV": 14.25}, {"dissociative attachment": "e⁻ + ZrF4(thf) → ZrF3(thf)⁻ + F", "eV": {"ωB97M-V": 6.39, "PBE0-D3(BJ)": 6.33, "r²SCAN-D4": 6.48, "B2GP-PLYP-D3(BJ)": 6.39}, "agreement": "They agree on its sign, and span 0.15 eV (2% of ωB97M-V's).", "of_which_eV": {"zero-point": -0.09, "spin–orbit": 0.0}, "dissociation_energy_of_ZrF4(thf)⁻_into_these_in_ωB97M-V_eV": 6.25}, {"dissociative attachment": "e⁻ + ZrF4(thf) → ZrF3(thf) + F⁻", "eV": {"ωB97M-V": 3.44, "PBE0-D3(BJ)": 3.39, "r²SCAN-D4": 3.46, "B2GP-PLYP-D3(BJ)": 3.42}, "agreement": "They agree on its sign, and span 0.07 eV (2% of ωB97M-V's).", "of_which_eV": {"zero-point": -0.08, "spin–orbit": 0.0}, "dissociation_energy_of_ZrF4(thf)⁻_into_these_in_ωB97M-V_eV": 3.3}, {"ion pair": "e⁻ + ZrF4(thf) → ZrF3(thf)⁺ + F⁻ + e⁻", "eV": {"ωB97M-V": 8.93, "PBE0-D3(BJ)": 8.86, "r²SCAN-D4": 8.95, "B2GP-PLYP-D3(BJ)": 8.87}, "agreement": "They agree on its sign, and span 0.09 eV (1% of ωB97M-V's).", "of_which_eV": {"zero-point": -0.06, "spin–orbit": 0.0}}]}, {"parts": [{"species": "ZrF4", "name": "zirconium tetrafluoride", "spins": {"ZrF4": "singlet", "ZrF4⁺": "doublet", "ZrF4⁻": "doublet"}, "in_ωB97M-V_eV": {"adiabatic ionisation energy": 13.81, "adiabatic electron affinity": 0.55}}, {"species": "THF", "name": "tetrahydrofuran", "spins": {"THF": "singlet", "THF⁺": "doublet"}, "in_ωB97M-V_eV": {"adiabatic ionisation energy": 9.22}, "notes": ["No form of THF⁻ was found that holds its electron and lies less than 1 eV above THF, in ωB97X-D3(BJ) and without zero-point energy."]}], "thresholds": [{"bond dissociation energy at 0 K": "ZrF4(thf) → ZrF4 + THF", "eV": {"ωB97M-V": 1.01, "PBE0-D3(BJ)": 0.91, "r²SCAN-D4": 0.97, "B2GP-PLYP-D3(BJ)": 1.07}, "agreement": "They agree on its sign, and span 0.16 eV (16% of ωB97M-V's).", "of_which_eV": {"zero-point": -0.06, "spin–orbit": 0.0}}, {"dissociative ionisation": "e⁻ + ZrF4(thf) → ZrF4⁺ + THF + 2 e⁻", "eV": {"ωB97M-V": 14.81, "PBE0-D3(BJ)": 14.56, "r²SCAN-D4": 14.43, "B2GP-PLYP-D3(BJ)": 15.1}, "agreement": "They agree on its sign, and span 0.67 eV (5% of ωB97M-V's).", "of_which_eV": {"zero-point": -0.08, "spin–orbit": 0.0}, "dissociation_energy_of_ZrF4(thf)⁺_into_these_in_ωB97M-V_eV": 4.86}, {"dissociative ionisation": "e⁻ + ZrF4(thf) → ZrF4 + THF⁺ + 2 e⁻", "eV": {"ωB97M-V": 10.23, "PBE0-D3(BJ)": 9.97, "r²SCAN-D4": 9.88, "B2GP-PLYP-D3(BJ)": 10.39}, "agreement": "They agree on its sign, and span 0.51 eV (5% of ωB97M-V's).", "of_which_eV": {"zero-point": -0.15, "spin–orbit": 0.0}, "dissociation_energy_of_ZrF4(thf)⁺_into_these_in_ωB97M-V_eV": 0.27}, {"dissociative attachment": "e⁻ + ZrF4(thf) → ZrF4⁻ + THF", "eV": {"ωB97M-V": 0.45, "PBE0-D3(BJ)": 0.36, "r²SCAN-D4": 0.39, "B2GP-PLYP-D3(BJ)": 0.52}, "agreement": "They agree on its sign, and span 0.16 eV (36% of ωB97M-V's).", "of_which_eV": {"zero-point": -0.1, "spin–orbit": 0.0}, "dissociation_energy_of_ZrF4(thf)⁻_into_these_in_ωB97M-V_eV": 0.31}, {"ion pair": "e⁻ + ZrF4(thf) → ZrF4⁻ + THF⁺ + e⁻", "eV": {"ωB97M-V": 9.67, "PBE0-D3(BJ)": 9.41, "r²SCAN-D4": 9.31, "B2GP-PLYP-D3(BJ)": 9.84}, "agreement": "They agree on its sign, and span 0.53 eV (5% of ωB97M-V's).", "of_which_eV": {"zero-point": -0.2, "spin–orbit": 0.0}}]}], "notes": ["In ωB97M-V the lowest dissociative ionisation here is e⁻ + ZrF4(thf) → ZrF4 + THF⁺ + 2 e⁻, at 10.23 eV. It's the lowest in the other methods too.", "In ωB97M-V the lowest dissociative attachment here is e⁻ + ZrF4(thf) → ZrF4⁻ + THF, at 0.45 eV. It's the lowest in the other methods too."]}, "structures": [{"species": "ZrF4(thf)", "spin": "singlet", "in_ωB97X-D3(BJ)": {"parts": [{"part": "Zr", "count": 1, "Hirshfeld_charge_e": 0.87}, {"part": "F", "count": 4, "distances_Å": {"Zr–F": 1.923}, "Hirshfeld_charge_e": -0.29}, {"part": "thf", "count": 1, "distances_Å": {"Zr–O": 2.306}, "Hirshfeld_charge_e": 0.28}], "angles_degrees": {"F–Zr–F": [99, 100, 115, 116, 121], "F–Zr–O": [80, 82, 178]}, "zero_point_energy_eV": 3.489, "atoms_Å": "Zr 0.000 0.000 0.000; F 0.940 -1.142 -1.229; F -0.597 1.753 -0.526; F -1.692 -0.896 0.027; F 0.513 -0.197 1.844; C 4.213 1.315 0.755; C 3.684 2.696 0.356; C 2.180 2.473 0.370; O 2.018 1.111 -0.103; C 3.261 0.369 0.030; H 4.133 1.176 1.845; H 5.260 1.147 0.465; H 3.992 3.495 1.045; H 4.020 2.965 -0.658; H 1.764 2.539 1.390; H 1.605 3.124 -0.299; H 3.056 -0.558 0.585; H 3.598 0.111 -0.985"}}, {"species": "ZrF4(thf)⁺", "spin": "doublet", "⟨S²⟩_in_ωB97M-V": 0.75, "starts_relaxed": {"by the learned potential": 22, "by DFT": 3}, "in_ωB97X-D3(BJ)": {"parts": [{"part": "Zr", "count": 1, "Hirshfeld_charge_e": 1.08, "Hirshfeld_spin": 0.0}, {"part": "F", "count": 1, "distances_Å": {"Zr–F": 1.929}, "Hirshfeld_charge_e": -0.27, "Hirshfeld_spin": 0.0}, {"part": "F", "count": 1, "distances_Å": {"Zr–F": 1.911}, "Hirshfeld_charge_e": -0.26, "Hirshfeld_spin": 0.0}, {"part": "F", "count": 2, "distances_Å": {"Zr–F": 1.883}, "Hirshfeld_charge_e": -0.24, "Hirshfeld_spin": 0.0}, {"part": "thf", "count": 1, "distances_Å": {"Zr–O": 4.23}, "Hirshfeld_charge_e": 0.93, "Hirshfeld_spin": 0.99}], "angles_degrees": {"F–Zr–F": [98, 110, 111, 112, 114], "F–Zr–O": [39, 62, 110, 134]}, "zero_point_energy_eV": 3.361, "atoms_Å": "Zr 0.000 0.000 0.000; F -1.172 1.077 -1.090; F -0.707 0.468 1.712; F -0.269 -1.827 -0.371; F 1.786 0.562 -0.201; C -4.253 1.744 0.321; C -4.542 2.736 -0.815; C -3.193 3.413 -1.001; O -2.542 3.371 0.261; C -3.217 2.485 1.151; H -3.818 0.810 -0.067; H -5.143 1.490 0.912; H -4.882 2.249 -1.738; H -5.297 3.483 -0.522; H -3.137 4.458 -1.354; H -2.487 2.824 -1.641; H -2.431 1.915 1.681; H -3.648 3.183 1.908"}}, {"species": "ZrF4(thf)⁻", "spin": "doublet", "⟨S²⟩_in_ωB97M-V": 0.75, "starts_relaxed": {"by the learned potential": 22, "by DFT": 3}, "in_ωB97X-D3(BJ)": {"parts": [{"part": "Zr", "count": 1, "Hirshfeld_charge_e": 0.44, "Hirshfeld_spin": 0.86}, {"part": "F", "count": 1, "distances_Å": {"Zr–F": 2.037}, "Hirshfeld_charge_e": -0.35, "Hirshfeld_spin": 0.04}, {"part": "F", "count": 1, "distances_Å": {"Zr–F": 2.002}, "Hirshfeld_charge_e": -0.36, "Hirshfeld_spin": 0.01}, {"part": "F", "count": 1, "distances_Å": {"Zr–F": 1.984}, "Hirshfeld_charge_e": -0.36, "Hirshfeld_spin": 0.02}, {"part": "F", "count": 1, "distances_Å": {"Zr–F": 2.012}, "Hirshfeld_charge_e": -0.35, "Hirshfeld_spin": 0.02}, {"part": "thf", "count": 1, "distances_Å": {"Zr–O": 2.553}, "Hirshfeld_charge_e": 0.0, "Hirshfeld_spin": 0.04}], "angles_degrees": {"F–Zr–F": [93, 94, 95, 96, 133, 156], "F–Zr–O": [74, 79, 81, 153]}, "zero_point_energy_eV": 3.439, "atoms_Å": "Zr 0.000 0.000 0.000; F 1.734 -0.828 0.676; F 0.112 -0.880 -1.795; F -1.913 -0.416 0.323; F 0.081 1.532 1.302; C 4.085 0.560 -0.531; C 3.618 1.640 0.469; C 2.500 2.355 -0.287; O 1.897 1.328 -1.075; C 2.970 0.533 -1.595; H 4.171 -0.416 -0.035; H 5.057 0.814 -0.987; H 3.194 1.163 1.363; H 4.424 2.328 0.775; H 1.718 2.776 0.357; H 2.901 3.139 -0.962; H 2.562 -0.465 -1.796; H 3.307 0.988 -2.546"}}], "run_times": ["ωB97X-D3(BJ) relaxations of a neutral species, with its vibrations, and its single points in four functionals and with spin–orbit coupling, and its ions at that structure, its Hartree–Fock orbitals and its dipole in small fields, in PySCF, 2 runs (17 to 18 atoms): 1,126 to 2,148 s each on 8 vCPUs (AMD EPYC).", "search over the ions' shapes, conformers and spins, with the learned potential OrbMol-v2, 4 runs (5 to 18 atoms): 17 to 101 s each on 4 vCPUs (AMD EPYC).", "ωB97X-D3(BJ) relaxations of a cation, with its vibrations, and its single points in four functionals and with spin–orbit coupling, in PySCF, 2 runs (17 to 18 atoms): 725 to 1,952 s each on 8 vCPUs (AMD EPYC).", "ωB97X-D3(BJ) relaxations of an anion, with its vibrations, and its single points in four functionals and with spin–orbit coupling, in PySCF, 4 runs (17 to 18 atoms): 687 to 3,213 s each on 8 vCPUs (AMD EPYC).", "search over shapes, conformers and spins, with the learned potential OrbMol-v2 (17 atoms): 53 s on 4 vCPUs (AMD EPYC).", "ωB97X-D3(BJ) relaxations of a neutral species, with its vibrations, and its single points in four functionals and with spin–orbit coupling, and its ions at that structure, its Hartree–Fock orbitals and its dipole in small fields, in PySCF, 3 runs (1 to 13 atoms): 14 to 419 s each on 4 vCPUs (AMD EPYC).", "ωB97X-D3(BJ) relaxations of a cation, with its vibrations, and its single points in four functionals and with spin–orbit coupling, in PySCF, 3 runs (1 to 13 atoms): 10 to 886 s each on 4 vCPUs (AMD EPYC).", "ωB97X-D3(BJ) relaxations of an anion, with its vibrations, and its single points in four functionals and with spin–orbit coupling, in PySCF, 2 runs (1 to 5 atoms): 13 to 472 s each on 4 vCPUs (AMD EPYC).", "ωB97X-D3(BJ) relaxations of an anion, in PySCF (13 atoms): 40 s on 4 vCPUs (Intel Xeon)."]}